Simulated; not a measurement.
{"formula": "CsSbS2", "space_group": "P2_1/c", "property": "relaxed structure and ground state", "method": {"name": "PBE", "program": "dft", "in_general": "The crystal is relaxed with density functional theory in a plane-wave PAW code, using PBE, a GGA functional, with spin. DFT starts from a learned potential's guess (PET-MAD or PET-OMat) where that lies near the starting structure, and from the starting structure too where the guess goes far. A few collinear magnetic orders are tried wherever a moment survives, and the relaxation keeps the starting symmetry unless such an order lowers it. All this is at 0 K, for perfectly ordered crystals, without zero-point energy, spin–orbit coupling, a Hubbard U or long-range dispersion forces."}, "values": {"volume_Å3_per_atom": 34.81, "density_g_per_cm3": 3.8, "formation_energy_eV_per_atom": -0.747, "band_gap_eV": 1.72, "least_direct_gap_eV": 1.86, "magnetic_order": "none"}, "structure": {"cell": {"a": 7.976, "b": 9.903, "c": 7.213, "beta": 102.14}, "sites": [["Cs", "4e", 0.1489, 0.0705, 0.2875], ["Sb", "4e", 0.4027, 0.6621, 0.3555], ["S", "4e", 0.1963, 0.7464, 0.5447], ["S", "4e", 0.3127, 0.0694, 0.808]], "relaxed_in": "PBE", "starting_structure": "a measured one from the Crystallography Open Database", "before_relaxation": {"space_group": "P2_1/c", "cell": {"a": 7.715, "b": 9.784, "c": 7.059, "beta": 101.44}, "sites": [["Cs", "4e", 0.1556, 0.0738, 0.2877], ["Sb", "4e", 0.3987, 0.6651, 0.3505], ["S", "4e", 0.1885, 0.7451, 0.5447], ["S", "4e", 0.3118, 0.0662, 0.8022]]}}, "measured": ["Measured at an unlisted temperature: a = 7.715 Å, b = 9.784 Å, c = 7.059 Å and β = 101.44° (Doklady Akademii Nauk SSSR 251, 603, 1980; COD 1530125). The relaxed volume is 6.7% larger. In the measured cell, the relaxed fractional coordinates put every atom within 0.07 Å of its measured place."], "notes_on_the_results": {"notes": ["Relaxed CsSbS₂: space group P2_1/c, 16 atoms in the primitive cell, 34.81 Å³ per atom, 3.80 g/cm³", "Neighbours: Cs has 8 S at 3.65 to 3.95 Å [1 more S at 4.70 Å]. Sb has 4 S (3 at 2.41 to 2.65 and 1 at 3.09 Å) [SbS₄, with angles of 89 to 172°]. S1 has 2 Sb at 2.49 and 2.65 Å (102° apart) and 4 Cs (1 at 3.65, 2 at 3.69 and 1 at 3.71 Å). S2 has 2 Sb at 2.41 and 3.09 Å (91° apart) and 4 Cs at 3.71 to 3.95 Å. The shortest Sb–Sb distance is 3.96 Å.", "Formation energy: −0.747 eV per atom, from bcc Cs (space group Im-3m), rhombohedral Sb (space group R-3m) and orthorhombic S₈ (space group Fddd).", "Magnetism: no moments survive from a start with parallel spins.", "Band gap (PBE): 1.72 eV, indirect, from a point near k = (0.33, 0.39, 0.17) to the zone-boundary point k = (0.5, 0, 0). The least direct gap is 1.86 eV, at the zone-boundary point k = (0.5, 0, 0). Here k is in the reciprocal axes of the conventional cell."]}, "run_times": {"this_calculation": ["PBE single point, 2 runs (16 atoms): 25 s (20 k-points, spin-polarised) and 27 s (72 k-points) on 4 vCPUs (Intel Xeon).", "PBE relaxation (16 atoms, 20 k-points, 8 steps): 36 s on 4 vCPUs (Intel Xeon).", "PBE single point with band energies, 2 runs (16 atoms, 20 k-points): 7 s (bands at 65 k-points) and 11 s (bands at 52 k-points) on 16 vCPUs.", "PBE single point with band energies (16 atoms, 20 k-points, bands at 25 k-points): 27 s on 4 vCPUs (Intel Xeon).", "Together these used 12 vCPU-minutes."]}}